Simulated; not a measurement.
{"formula": "Tl2Sn2Si2O7", "space_group": "P-3m1", "property": "band gap", "method": {"name": "HSE06, without phonons or spin–orbit coupling, but for the values that name the coupling", "program": "dft", "known_error": "In our tests on 150 semiconductors to which it gave 1 to 4 eV, HSE06 missed the measured gap by 0.3 eV on average, and was up to about 1 eV too narrow in ionic ones."}, "notes": ["HSE06's band edges were sought on its k-mesh, at points where the ground state's bands lie at or near their edges, and where its own levels pointed to a narrower gap. So a place that symmetry doesn't fix is usually taken from those bands, and is only rough.", "The change that spin–orbit coupling makes to the gap is from HSE06 made self-consistent with it.", "In our tests on 16 gaps under 4 eV, HSE06 with the coupling was 0.2 eV narrower than measured on average, and it can be 1 eV narrower in an ionic crystal.", "Coordinates of k are in the reciprocal axes of the conventional cell."], "values": {"band_gap_eV": 3.03, "gap_type": "indirect", "valence_top_at": "Γ", "conduction_bottom_at": "K", "least_direct_gap_eV": 3.7, "least_direct_gap_at": "near k = (0.32, 0.32, 0)", "band_gap_with_spin_orbit_eV": 2.96, "least_direct_gap_with_spin_orbit_eV": 3.63}, "structure": {"cell": {"a": 5.601, "c": 7.995}, "sites": [["Tl", "2d", "1/3", "2/3", 0.4006], ["Sn", "2d", "1/3", "2/3", 0.8833], ["Si", "2c", 0, 0, 0.2047], ["O", "1a", 0, 0, 0], ["O", "6i", 0.1592, 0.8408, 0.7308]], "relaxed_in": "r²SCAN", "starting_structure": "a calculated one, made by putting other elements into a structure from the Materials Project or the Crystallography Open Database and relaxing it with the learned potential PET-OMat"}, "ground_state": {"method": "r²SCAN", "program": "dft", "energy_above_hull_meV_per_atom": 0, "band_gap_eV": 2.63, "band_gap_with_spin_orbit_eV": 2.56, "magnetic_order": "none"}, "run_times": {"this_property": ["HSE06 single point with band energies, 2 runs (13 atoms): 7 s (18 k-points, bands at 1 k-point) and 55 s (48 k-points, bands at 4 k-points) on 16 vCPUs.", "HSE06+SOC single point with band energies (13 atoms, 18 k-points, bands at 1 k-point): 33 s on 16 vCPUs (AMD EPYC 9R45).", "Together these used 25 vCPU-minutes."]}}